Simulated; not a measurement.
{"formula": "La21Fe8C12Bi7", "space_group": "Fm-3m", "property": "plasma frequency and Fermi velocity", "method": {"name": "r²SCAN", "program": "The DFT code and BoltzTraP2 26.3.1", "known_error": "In our tests on 28 metals, its plasma frequencies missed the measured ones by 13% in the median and were mostly too high, most of all in the magnets Fe and FeSn, at 1.7 and 2.6 times the measured."}, "notes": ["BoltzTraP2 interpolated the bands from 84 irreducible k-points. The sums over the Fermi surface are at 300 K, without spin–orbit coupling, averaged over magnetic domains. The plasma frequency is Drude's, unscreened. All electrons are taken to have one mean free path λ, which isn't calculated. Correlations that make electrons heavier are left out.", "These are the figures of the magnetic order that is given, and can change much with that order.", "The remaining notes are on the crystal's structure and ground state.", "r²SCAN can give a metal moments that are too large, or that the real one lacks, and can choose the wrong order."], "caution": "The crystal's structure or ground state is in some doubt; see the notes after the results.", "values": {"plasma_frequency_eV": 0.76, "rms_fermi_velocity_1e5_m_per_s": 1.08, "resistivity_times_mean_free_path_1e-16_ohm_m2": 99.3}, "structure": {"cell": {"a": 16.647}, "sites": [["La", "4a", 0, 0, 0], ["La", "32f", 0.1389, 0.1389, 0.1389], ["La", "48i", 0.5, 0.1716, 0.1716], ["Fe", "32f", 0.3052, 0.3052, 0.3052], ["C", "48g", 0.1068, 0.25, 0.25], ["Bi", "4b", 0.5, 0.5, 0.5], ["Bi", "24e", 0.207, 0, 0]], "relaxed_in": "r²SCAN", "starting_structure": "a measured one from the Crystallography Open Database"}, "ground_state": {"method": "r²SCAN", "program": "dft", "energy_above_hull_meV_per_atom": 0, "magnetic_order": "antiferromagnetic"}, "notes_on_the_results": {"notes": ["On their own k-mesh, these sums have 0.46 states per eV and atom at the Fermi level.", "The remaining notes are on the crystal's structure and ground state.", "In its magnetic order, a distortion shifts atoms by up to 0.02 Å, which is averaged out in the structure that is given."]}, "run_times": {"this_property": ["r²SCAN single point with band energies, 13 runs (96 atoms, 54 k-points, spin-polarised): from 4.0 min (bands at 9 k-points) to 22 min (bands at 104 k-points) on 16 vCPUs (AMD EPYC), summing to 3.5 h.", "BoltzTraP2, band interpolation and Boltzmann transport, 4 runs (96 atoms): from 5 s (54 bands, 9 irreducible k-points) to 6 s (56 bands, 84 irreducible k-points) on 4 vCPUs, summing to 21 s.", "Together these used 55 vCPU-hours."]}}